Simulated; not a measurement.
{"material": "amorphous SiO₂/largely crystalline HfO₂ with an oxide layer of 50% Al and 50% Ca, at 3.6×10¹⁴ cations/cm²", "family": "thinner and thicker dipole layers between amorphous silica and largely crystalline hafnia", "design": {"dopant": "Al", "codopant": "Ca", "share": 50, "cations": 4}, "added_cations_1e14_per_cm2": {"Al": 1.81, "Ca": 1.81}, "method": "Learned potentials made this structure. NEP89 quenched the two films, and PET-MAD relaxed them, and then, with every mass set to 25 u, melted the middle of the stack at 5000 K, held it at 3200 K for 4.5 ps, cooled it to 1400 K in 9 ps and then to 100 K, and relaxed it. r²SCAN at 500 eV (PAW, Γ point, dipole correction) then relaxed it for up to 12 steps, towards 0.12 eV/Å. Atoms tagged 0 stayed where the potentials put them, and those tagged 2 moved as one body. The undoped stacks' and crystalline oxides' values were calculated beforehand in the DFT code, with the same PAW files. A threshold shift is the vacuum step of a blank, which is the same stack with a layer of HfO₂, less this stack's. The blank's layer has as many cations as this one. What HSE06 adds to the blank is taken from a blank with eight. No cell was tested for whether bonds still join the silica to the hafnia.", "check_against_measurements": "At this dose the method failed its check. With La, Al and Y, mean shifts from the blank were 0.165 V off, where predicting no shift gives 0.166, though the three came out in the measured order. From the stack with no layer, which wasn't the check's zero, they were 0.05 V off. The measured values were interpolated or scaled from other doses, and the other elements and quantities are unchecked at this one. Measured with Al alone, in other stacks: +40 mV for each 10¹⁴/cm² (Suarez-Segovia et al., IEEE Electron Device Letters), and +0.12 V for 0.56 nm of its oxide (Zheng et al., IEEE Transactions on Electron Devices, 2022). No measured shift was compared for Ca.", "limits": "There is no silicon channel, gate metal or fixed charge, and the layer was put at the interface by hand. The potentials have no explicit long-range electrostatics. PET-MAD's energies favour large dipoles more than r²SCAN's do, so it probably exaggerates differences between layers. The slab's free faces can set its gap. The melt's height is fixed by an assumed volume for each oxide, which the added thickness mostly repeats.", "note": "This is one small glass. Its step scatters from glass to glass by 0.6 to 1.2 V, depending on the layer, so only the mean of many is a prediction. A state's shares are as the DFT code divides it among the atoms, and another division would give other shares.", "zero_of_the_shifts": "The blank only adds HfO₂ to HfO₂, which should shift nothing, yet its vacuum step lies 0.21 ± 0.05 V from that of the stack with no layer, for an unknown cause. So the zero of these shifts is unsure by about that much, and those from the blank were mostly more negative than the measured ones.", "threshold_shift_of_all_cells_V": {"mean": -0.305, "standard_error": 0.076, "cells": 128, "mean_from_the_stack_with_no_layer": -0.091}, "r2SCAN": {"vacuum_step_hafnia_less_silica_eV": -1.34, "slab_gap_eV": 4.25, "highest_filled_state_shares": {"O": 0.93, "Si": 0.01, "Hf": 0.05, "Al": 0.0, "Ca": 0.01}, "lowest_empty_state_shares": {"O": 0.4, "Si": 0.0, "Hf": 0.6, "Al": 0.0, "Ca": 0.0}, "threshold_shift_V": 0.09, "largest_force_left_eV_per_angstrom": 0.091, "dopants": {"Al": {"effective_coordination_number": 3.95, "oxygen_bond_angstrom": 1.749, "share_of_its_oxygens_on_Si": 0.75, "share_of_its_oxygens_on_Hf": 0.5}, "Ca": {"effective_coordination_number": 4.26, "oxygen_bond_angstrom": 2.307, "share_of_its_oxygens_on_Si": 0.56, "share_of_its_oxygens_on_Hf": 0.67}}, "Si_O_Si_bridges": 39, "oxygens_on_one_Si": 18, "O_O_bonds": 0}, "structure_from_the_learned_potentials": {"cell_angstrom": [10.5, 10.5, 27.0], "elements": "O O Si O O O O O O Si Si Si Si O O Si O Si O O O Si Si O O Si O O Si O O O O Si O Si Si O O Si O O O O O O O O Si O O O Si O O O O Si Si Si Si O Si Si O O O O O Si O O Hf O O Hf O Hf Hf O O O Hf Hf O O Hf O Hf O Hf O O O Hf O Hf O O O O O Hf O O O O O O O O O O O O O O O O Hf O O Hf Hf O O O Hf O O Hf Hf O O O Hf O O Hf Hf O Hf Hf Hf O O Al Ca O O O Ca Al", "tags": "110010010100100011101110111010101001111001101001011001010110000100111010212121212121211122222212111112212222111211112111111211222211222212212122111111111", "positions_angstrom": [[5.318, 4.167, 13.113], [4.651, 8.631, 9.807], [0.344, 5.976, 6.085], [9.718, 9.804, 5.274], [0.767, 2.043, 13.332], [4.152, 6.838, 7.772], [7.251, 0.693, 5.158], [0.575, 2.029, 10.547], [0.529, 8.757, 7.392], [6.097, 9.019, 10.515], [0.458, 9.596, 8.764], [3.5, 6.407, 6.345], [2.352, 5.173, 10.804], [6.832, 5.11, 6.635], [0.654, 3.058, 7.817], [5.507, 4.121, 6.504], [6.816, 10.222, 9.659], [0.437, 9.019, 10.975], [7.903, 5.666, 8.986], [6.113, 8.684, 7.778], [2.835, 2.332, 9.057], [4.118, 3.399, 9.275], [7.427, 6.145, 10.444], [4.323, 5.068, 5.888], [0.065, 7.774, 11.875], [2.392, 9.269, 14.86], [0.851, 5.449, 10.278], [5.189, 3.599, 8.012], [1.207, 2.051, 8.983], [5.562, 2.706, 5.632], [6.191, 5.23, 10.917], [8.28, 10.356, 7.361], [7.347, 3.119, 12.06], [6.818, 10.139, 8.044], [4.544, 0.043, 5.242], [0.16, 1.355, 11.983], [3.186, 2.162, 16.166], [6.011, 9.518, 12.035], [7.021, 7.692, 10.448], [5.759, 1.071, 5.795], [3.595, 9.379, 7.392], [2.912, 5.483, 14.087], [5.015, 2.965, 10.591], [9.48, 6.137, 7.015], [4.544, 1.306, 16.368], [8.721, 3.647, 7.365], [3.735, 7.748, 5.383], [1.613, 9.064, 9.841], [0.486, 8.895, 5.758], [0.612, 10.266, 12.024], [8.605, 5.916, 11.521], [1.92, 6.02, 6.563], [4.563, 8.34, 8.196], [2.415, 3.942, 11.859], [1.916, 9.595, 5.313], [3.395, 4.828, 9.607], [0.292, 7.362, 5.189], [2.978, 6.892, 13.231], [5.908, 3.822, 11.664], [8.717, 0.44, 5.89], [3.476, 9.358, 5.764], [0.119, 4.393, 5.606], [10.071, 3.192, 6.6], [7.978, 2.132, 13.189], [9.642, 1.796, 5.888], [0.574, 0.648, 8.388], [2.692, 6.539, 11.681], [0.911, 9.914, 15.209], [4.456, 7.416, 13.412], [8.234, 5.179, 7.502], [9.757, 9.34, 9.853], [5.866, 0.78, 7.391], [6.638, 5.861, 20.316], [1.744, 1.4, 16.348], [4.889, 6.974, 20.024], [9.893, 6.938, 16.574], [6.637, 4.488, 21.788], [4.836, 4.45, 17.752], [1.391, 3.197, 21.416], [6.555, 5.56, 18.2], [3.14, 4.488, 21.786], [5.176, 7.87, 17.397], [8.39, 8.448, 21.411], [1.405, 10.076, 17.514], [1.392, 9.703, 19.829], [0.108, 5.117, 13.031], [8.222, 4.222, 17.738], [6.818, 1.34, 14.003], [3.138, 5.861, 20.313], [3.139, 9.738, 21.787], [10.139, 0.614, 20.311], [10.139, 4.491, 21.788], [3.139, 2.047, 21.842], [6.639, 7.297, 21.84], [1.44, 4.722, 17.522], [1.391, 4.452, 19.832], [1.521, 3.928, 13.632], [8.834, 2.9, 14.381], [6.728, 7.545, 14.532], [5.949, 9.864, 15.728], [5.152, 5.2, 15.879], [8.387, 4.452, 19.833], [8.39, 3.197, 21.415], [10.425, 8.652, 17.503], [10.139, 2.049, 21.84], [3.138, 7.297, 21.838], [4.889, 1.726, 20.025], [10.139, 7.3, 21.839], [8.624, 0.572, 16.057], [10.039, 5.475, 18.179], [6.593, 3.051, 17.179], [8.388, 9.702, 19.828], [8.04, 8.006, 17.141], [9.624, 2.928, 17.288], [1.962, 7.961, 13.938], [2.932, 9.074, 16.417], [8.389, 6.977, 20.024], [3.215, 5.588, 18.213], [8.226, 5.488, 16.192], [5.455, 9.044, 13.854], [3.142, 0.239, 18.3], [0.882, 3.76, 15.639], [6.631, 1.262, 16.013], [6.639, 0.612, 20.315], [9.058, 1.195, 12.361], [10.213, 0.536, 18.194], [10.138, 9.74, 21.781], [1.39, 8.448, 21.412], [4.889, 9.699, 19.83], [1.391, 1.729, 20.025], [8.614, 9.817, 17.715], [10.258, 2.047, 15.701], [4.89, 4.45, 19.83], [6.64, 2.047, 21.841], [6.64, 9.738, 21.786], [4.89, 8.445, 21.414], [3.158, 3.291, 17.352], [8.389, 1.728, 20.024], [3.139, 0.612, 20.316], [6.53, 6.903, 16.367], [1.389, 6.977, 20.023], [4.774, 9.752, 17.51], [10.138, 5.863, 20.316], [4.89, 3.196, 21.413], [9.586, 7.21, 14.706], [3.624, 9.962, 14.093], [10.342, 6.039, 11.553], [8.449, 5.467, 13.868], [1.27, 6.283, 16.467], [6.675, 0.232, 18.041], [3.365, 3.035, 14.781], [9.936, 9.043, 13.766], [4.357, 4.521, 14.461]]}, "structure_after_r2SCAN": {"cell_angstrom": [10.5, 10.5, 27.0], "elements": "O O Si O O O O O O Si Si Si Si O O Si O Si O O O Si Si O O Si O O Si O O O O Si O Si Si O O Si O O O O O O O O Si O O O Si O O O O Si Si Si Si O Si Si O O O O O Si O O Hf O O Hf O Hf Hf O O O Hf Hf O O Hf O Hf O Hf O O O Hf O Hf O O O O O Hf O O O O O O O O O O O O O O O O Hf O O Hf Hf O O O Hf O O Hf Hf O O O Hf O O Hf Hf O Hf Hf Hf O O Al Ca O O O Ca Al", "tags": "110010010100100011101110111010101001111001101001011001010110000100111010212121212121211122222212111112212222111211112111111211222211222212212122111111111", "positions_angstrom": [[5.316, 4.16, 13.016], [4.639, 8.645, 9.801], [0.344, 5.976, 6.085], [9.718, 9.804, 5.274], [0.663, 1.972, 13.282], [4.152, 6.838, 7.772], [7.251, 0.693, 5.158], [0.542, 1.994, 10.524], [0.529, 8.757, 7.392], [6.089, 9.03, 10.492], [0.458, 9.596, 8.764], [3.5, 6.407, 6.345], [2.24, 5.1, 10.695], [6.832, 5.11, 6.635], [0.654, 3.058, 7.817], [5.507, 4.121, 6.504], [6.813, 10.238, 9.652], [0.37, 8.967, 10.955], [7.894, 5.693, 8.964], [6.113, 8.684, 7.778], [2.827, 2.271, 9.017], [4.073, 3.369, 9.221], [7.36, 6.145, 10.402], [4.323, 5.068, 5.888], [-0.049, 7.718, 11.819], [2.274, 9.19, 14.663], [0.73, 5.376, 10.193], [5.189, 3.599, 8.012], [1.197, 2.038, 8.972], [5.562, 2.706, 5.632], [6.1, 5.229, 10.798], [8.28, 10.356, 7.361], [7.314, 3.123, 11.913], [6.818, 10.139, 8.044], [4.544, 0.043, 5.242], [0.076, 1.289, 11.919], [3.14, 2.047, 15.978], [6.022, 9.535, 12.007], [7.007, 7.702, 10.426], [5.759, 1.071, 5.795], [3.595, 9.379, 7.392], [2.85, 5.405, 13.952], [4.949, 2.938, 10.541], [9.48, 6.137, 7.015], [4.503, 1.204, 16.177], [8.721, 3.647, 7.365], [3.735, 7.748, 5.383], [1.58, 9.042, 9.858], [0.486, 8.895, 5.758], [0.503, 10.202, 12.019], [8.517, 5.865, 11.482], [1.92, 6.02, 6.563], [4.563, 8.34, 8.196], [2.321, 3.868, 11.75], [1.916, 9.595, 5.313], [3.291, 4.773, 9.502], [0.292, 7.362, 5.189], [2.921, 6.81, 13.089], [5.864, 3.819, 11.556], [8.717, 0.44, 5.89], [3.476, 9.358, 5.764], [0.119, 4.393, 5.606], [10.071, 3.192, 6.6], [7.895, 2.102, 13.039], [9.642, 1.796, 5.888], [0.574, 0.648, 8.388], [2.594, 6.465, 11.549], [0.789, 9.823, 15.022], [4.411, 7.318, 13.222], [8.234, 5.179, 7.502], [9.726, 9.334, 9.812], [5.866, 0.78, 7.391], [6.61, 5.719, 20.121], [1.712, 1.273, 16.154], [4.861, 6.832, 19.83], [9.846, 6.809, 16.399], [6.609, 4.346, 21.593], [4.812, 4.297, 17.57], [1.363, 3.055, 21.221], [6.51, 5.444, 18.02], [3.112, 4.346, 21.592], [5.107, 7.781, 17.184], [8.361, 8.306, 21.217], [1.365, 9.942, 17.338], [1.364, 9.561, 19.634], [0.026, 5.025, 12.936], [8.174, 4.105, 17.549], [6.709, 1.343, 13.836], [3.11, 5.719, 20.118], [3.11, 9.596, 21.593], [10.111, 0.472, 20.117], [10.111, 4.349, 21.594], [3.111, 1.905, 21.648], [6.611, 7.155, 21.646], [1.438, 4.634, 17.338], [1.362, 4.31, 19.637], [1.448, 3.868, 13.534], [8.756, 2.832, 14.233], [6.67, 7.482, 14.392], [5.892, 9.798, 15.545], [5.102, 5.112, 15.725], [8.359, 4.31, 19.638], [8.361, 3.055, 21.22], [10.372, 8.523, 17.323], [10.111, 1.907, 21.645], [3.11, 7.155, 21.643], [4.861, 1.584, 19.83], [10.111, 7.158, 21.645], [8.578, 0.353, 15.768], [10.005, 5.298, 17.973], [6.495, 2.951, 17.006], [8.359, 9.56, 19.633], [7.991, 7.873, 16.989], [9.394, 2.698, 17.026], [1.898, 7.854, 13.789], [2.856, 8.984, 16.208], [8.36, 6.835, 19.829], [3.202, 5.471, 18.03], [8.174, 5.377, 16.018], [5.344, 8.96, 13.734], [3.101, 0.125, 18.11], [0.806, 3.627, 15.542], [6.596, 1.182, 15.834], [6.611, 0.47, 20.12], [8.963, 1.15, 12.224], [10.174, 0.417, 17.981], [10.11, 9.598, 21.586], [1.362, 8.305, 21.217], [4.861, 9.557, 19.636], [1.362, 1.587, 19.83], [8.577, 9.686, 17.512], [10.211, 1.87, 15.494], [4.862, 4.308, 19.635], [6.612, 1.905, 21.646], [6.612, 9.596, 21.592], [4.862, 8.303, 21.219], [3.119, 3.166, 17.173], [8.361, 1.586, 19.829], [3.111, 0.47, 20.121], [6.473, 6.79, 16.202], [1.361, 6.835, 19.828], [4.732, 9.656, 17.323], [10.11, 5.721, 20.121], [4.862, 3.054, 21.219], [9.518, 7.115, 14.548], [3.511, 9.882, 13.901], [10.252, 5.989, 11.49], [8.349, 5.337, 13.738], [1.237, 6.193, 16.29], [6.653, 0.127, 17.848], [3.304, 2.957, 14.614], [9.596, 9.03, 13.707], [4.291, 4.444, 14.322]]}, "run_times": ["melt and quench of 2 cells with the learned potential PET-MAD, 64 runs (153 atoms): 3,004 to 7,152 s each on 4 vCPUs (AMD EPYC).", "r²SCAN relaxation, 128 runs (153 atoms): 80 to 699 s each on 16 vCPUs (AMD EPYC, Intel Xeon).", "HSE06 single point, 4 runs (153 atoms): 375 to 753 s each on 16 vCPUs (AMD EPYC, Intel Xeon)."]}